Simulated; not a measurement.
{"formula": "HgMoCl5", "space_group": "P-1", "property": "relaxed structure and formation energy", "method": {"name": "r²SCAN+U+rVV10 (U = 2.7 eV on Mo)", "program": "dft", "known_error": "On oxides and halides with a U in our tests, it missed measured formation enthalpies by 0.03 eV per atom and volumes by 2% on average. Its competing phases and elements may have used any of our builds. Put on one zero, their energies agreed within 0.13 meV per atom in nine of ten, but about one magnetic run in fifty ended in another state."}, "notes": ["DFT took every step of the relaxation. No distortion of lower symmetry was looked for, except any that an order of spins or orbitals brings, so the crystal may be unstable against one.", "The values with spin–orbit coupling rest on a further run, with no atom moved and the spins started along c. All the others leave it out.", "The hull is built from a list of measured and predicted phases of these elements, in the same method. Most of those were relaxed by a learned potential and then loosely by DFT, which in a few left the potential's cell as it was.", "The energies of the metals with a U, and of O₂, F₂ and Cl₂, each have a shift that is fitted to measured formation enthalpies.", "A label such as Mo1 counts that element's sites, in the structure's order.", "The formation energy is relative to solid Hg, Mo's fitted energy and Cl₂'s fitted energy.", "Our list of phases has no other structure of this formula, so none was compared.", "r²SCAN+U+rVV10 can choose the wrong magnetic order, or give one to a crystal that really has none."], "caution": "Some of these results are doubtful; see the notes after them.", "structure": {"cell": {"a": 6.238, "b": 7.177, "c": 9.679, "alpha": 82.14, "beta": 67.66, "gamma": 81.05}, "sites": [["Hg", "2i", 0.2115, 0.4063, 0.5972], ["Mo", "1a", 0, 0, 0], ["Mo", "1d", 0.5, 0, 0], ["Cl", "2i", -0.0175, 0.7666, 0.4936], ["Cl", "2i", 0.1457, 0.2164, 0.1128], ["Cl", "2i", 0.2415, 0.7442, 0.0909], ["Cl", "2i", 0.3725, 0.0299, 0.7835], ["Cl", "2i", 0.4094, 0.5477, 0.707]], "relaxed_in": "r²SCAN+U+rVV10 (U = 2.7 eV on Mo)", "before_relaxation": {"source": "a calculated one from the Alexandria database", "space_group": "P-1", "cell": {"a": 5.838, "b": 8.396, "c": 10.075, "alpha": 88.79, "beta": 78.56, "gamma": 85.54}, "sites": [["Hg", "2i", 0.2261, 0.3972, 0.6], ["Mo", "1a", 0, 0, 0], ["Mo", "1d", 0.5, 0, 0], ["Cl", "2i", 0.0162, 0.7488, 0.4967], ["Cl", "2i", 0.1895, 0.1907, 0.1146], ["Cl", "2i", 0.2461, 0.7849, 0.0809], ["Cl", "2i", 0.3153, 0.0246, 0.8011], ["Cl", "2i", 0.4643, 0.5373, 0.7054]]}}, "values": {"formation_energy_eV_per_atom": -1.013, "energy_above_hull_meV_per_atom": 64, "band_gap_eV": 3.45, "gap_is_direct": false, "least_direct_gap_eV": 3.52, "density_g_per_cm3": 3.99, "volume_Å3_per_atom": 28.18, "magnetic_order": "ferrimagnetic", "kind_of_order_is_decided_in_this_method": true, "net_moment_μB_per_formula_unit": 0.0, "formation_energy_with_spin_orbit_eV_per_atom": -1.012, "band_gap_with_spin_orbit_eV": 3.4, "dimensions_of_bonding": 1, "is_polar": false, "nearest_neighbours_Å": {"Hg–Cl": 2.31, "Mo–Cl": 2.46}, "neighbours": {"Hg": "4 Cl (2 at 2.31 to 2.32 and 2 at 2.99 to 3.01 Å, the nearest two 173° apart) [HgCl₄, with angles of 84 to 173°; 1 more Cl at 3.28 Å]", "Mo1 and Mo2": "6 Cl at 2.46 to 2.48 Å and 2 Mo at 3.12 Å [MoCl₆ octahedron, angles 83 to 97°]", "Cl1 and Cl5": "2 Hg (1 at 2.31 to 2.32 and 1 at 2.99 to 3.01 Å) (88 to 90° apart)", "Cl2, Cl3 and Cl4": "2 Mo at 2.46 to 2.48 Å (78 to 79° apart)"}, "shortest_distances_of_other_pairs_Å": {"Hg–Hg": 3.74}, "lowest_mixture_of_other_formulas": [{"formula": "MoCl3", "space_group": "C2/m", "share_of_atoms": 0.571, "formation_energy_eV_per_atom": -1.308, "structure_is_from": "the Materials Project"}, {"formula": "HgCl2", "space_group": "Pnma", "share_of_atoms": 0.429, "formation_energy_eV_per_atom": -0.77, "structure_is_from": "the Materials Project"}], "energy_above_that_mixture_meV_per_atom": 64, "lower_form_from_a_second_start": {"space_group": "C2/m", "cell": {"a": 6.216, "b": 19.943, "c": 6.212, "beta": 90.1}, "sites": [["Hg", "4g", 0, 0.1953, 0], ["Mo", "2c", 0, 0, 0.5], ["Mo", "2d", 0, 0.5, 0.5], ["Cl", "4i", 0.2501, 0, 0.8088], ["Cl", "8j", 0.2106, 0.3094, 0.2321], ["Cl", "8j", 0.2492, 0.0822, 0.3369]]}}, "notes_on_the_results": {"notes": ["Through its 4 Cl, Hg shares edges with 2 Hg. Through its 6 Cl, each Mo shares faces with 2 Mo.", "The strongest bonds, judged by their lengths, form chains and separate HgCl₂ groups, and the shortest contact between those is Hg–Cl at 2.99 Å. That joins two of one kind of part, and not parts of different kinds.", "Started from a learned potential's guess instead, DFT relaxes the crystal into another form, with space group C2/m and 27.50 Å³ per atom, which is 5 meV per atom lower, and which the energy above the hull doesn't count. That form is ferrimagnetic, with moments of up to 2.09 μB within atomic spheres.", "Neighbours in that form: Hg has 4 Cl (2 at 2.31 and 2 at 2.99 Å, the nearest two 175° apart) [HgCl₄, with angles of 81, 89, 94 and 175°; 2 more Cl at 3.44 Å]. Mo1 has 6 Cl at 2.47 Å and 2 Mo at 3.11 Å [MoCl₆ octahedron, angles 83 to 97°]. Mo2 has 6 Cl (2 at 2.47 and 4 at 2.48 Å) and 2 Mo at 3.11 Å [MoCl₆ octahedron, angles 83 to 97°]. Cl1 has 2 Mo at 2.47 Å (78° apart). Cl2 has 2 Hg at 2.31 and 2.99 Å (91° apart). Cl3 has 2 Mo at 2.47 and 2.48 Å (78° apart). The shortest Hg–Hg distance is 3.80 Å.", "In that form the strongest bonds, judged by their lengths, form chains and separate HgCl₂ groups, and the shortest contact between those is Hg–Cl at 2.99 Å. That joins two of one kind of part, and not parts of different kinds.", "The other values and the later notes are of the crystal, and not of that form.", "Its opposed Mo moments are equal, as in an antiferromagnet, and it counts as ferrimagnetic only because no symmetry relates their sites.", "In rougher runs, whose k-points may differ, another magnetic order lies only 2.6 meV per Mo above the one that is given, and has a gap in r²SCAN+U+rVV10 that is about 0.4 eV narrower.", "Occupations of the d shells' natural orbitals, out of 1 for each spin, with U = 2.7 eV on Mo: Mo1, majority 0.99 × 2, 0.96, 0.36, 0.35 and minority 0.30, 0.29, 0.13, 0.09 × 2; Mo2, majority 0.99 × 2, 0.96, 0.36, 0.35 and minority 0.30, 0.29, 0.13, 0.09 × 2.", "The band gap runs from the top of the valence bands at the zone-boundary point k = (0.5, 0, 0.5) in the spin of the positive moments to the bottom of the conduction bands at the zone-boundary point k = (0, 0.5, 0) in the other. The least direct gap within one spin lies at the zone-boundary point k = (0, 0, 0.5). Here k is in the reciprocal axes of the conventional cell.", "A U works against bonds between atoms of Mo or W, and favours moments in their place. In our tests the U stretched the Mo–Mo pairs of four halides 0.6 to 0.7 Å beyond their measured lengths, which r²SCAN alone missed by 0.2 to 0.3. It stretched two other crystals' by 0.2, and left several as they were. In this crystal, atoms of Mo or W have moments, and their polyhedra share edges or faces. Not all such neighbours really bond. But if these do, their moments, their couplings and the gap may be false, and a form with shorter bonds may be more stable.", "The gap in r²SCAN+U+rVV10 may be too narrow, but a U on Mo or W can also open a gap in a crystal that is really a metal."]}, "run_times": {"relaxation_and_ground_state": ["The learned potential PET-MAD, first guess at the structure, which DFT may not use (14 atoms): 15 s on 4 vCPUs (AMD EPYC).", "r²SCAN+U+rVV10 single point, 66 runs (spin-polarised): from 7 s (14 atoms, 24 k-points, light settings) to 2.1 min (28 atoms, 24 k-points, light settings) on 16 vCPUs, summing to 23 min.", "r²SCAN+U+rVV10 single point, 3 runs (14 atoms, light settings): from 17 s (16 k-points, spin-polarised) to 30 s (24 k-points) on 4 vCPUs (Intel Xeon), summing to 71 s.", "r²SCAN+U+rVV10 search for the lowest filling of the orbitals, 2 runs (14 atoms, 6 k-points, spin-polarised, light settings): 4.7 to 7.0 min each on 4 vCPUs (Intel Xeon).", "r²SCAN+U+rVV10 relaxation, 30 runs (spin-polarised): from 18 s (14 atoms, 18 k-points, 2 steps) to 8.0 min (28 atoms, 12 k-points, 22 steps) on 16 vCPUs, summing to 51 min.", "r²SCAN+U+rVV10 relaxation, 4 runs (14 atoms, spin-polarised): from 3.8 min (24 k-points, 4 steps) to 12 min (24 k-points, 11 steps) on 16 vCPUs (Intel Xeon), summing to 33 min.", "r²SCAN+U+rVV10 relaxation, 3 runs (spin-polarised, 2 steps): from 2.0 min (28 atoms, 16 k-points) to 5.0 min (28 atoms, 56 k-points) on 32 vCPUs (Intel Xeon), summing to 9.5 min.", "r²SCAN+U+rVV10 single point (14 atoms, 96 k-points, spin-polarised): 3.8 min on 16 vCPUs (Intel Xeon).", "r²SCAN+U+rVV10 relaxation, unconverged (28 atoms, 12 k-points, spin-polarised, 30 steps): 30 min on 32 vCPUs (Intel Xeon).", "r²SCAN+U+rVV10 single point with band energies, 3 runs (14 atoms, spin-polarised): from 17 s (18 k-points, bands at 18 k-points) to 35 s (96 k-points, bands at 104 k-points) on 16 vCPUs (Intel Xeon), summing to 81 s.", "r²SCAN+U+rVV10+SOC single point with band energies (14 atoms, 18 k-points, bands at 18 k-points): 15 s on 16 vCPUs (AMD EPYC).", "Together these used 52 vCPU-hours."]}}